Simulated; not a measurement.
{"formula": "MoOF2", "space_group": "Immm", "property": "orbital make-up of the electronic states", "method": {"name": "r²SCAN+U+rVV10 (U = 2.7 eV on Mo), with Löwdin's projections of the states", "program": "our DFT code", "known_error": "In our tests on eleven compounds of Cr to Ni, VASP's U, which acts on other orbitals than our DFT code's, gave the d states 1 to 9 points more of the valence edge, in one made the lowest empty state another band's, and moved the d states' centre up by up to 0.4 eV and the anion's p down by up to 0.6 in the five where those were compared, while another choice of orbitals often changes a share by 10 to 60% of itself."}, "notes": ["Our DFT code projects the states on free atoms' orbitals, made orthogonal by Löwdin's method, and our own script averages over energy, so counts and shares are approximate.", "A shell's centre is the mean energy of the middle 80% of its filled states, over all its element's atoms, and its marks are the means around their 10% and 90% points. Its count includes its share of the bonds, so a formally empty shell has one too.", "What a shell has below the lowest energy that is counted, as in the 2s bands of N, O and F, is left out, so its count can be short.", "Energies are from the Fermi level, and states are counted down to −12 eV. A shell may have gaps between its marks, so its centre is a mean and needn't be a level. Weight in a distant band can pull a mark far out, and the centre too.", "The U lowers the filled states of the shell that it acts on and raises the empty ones, so these figures depend on its size.", "Densities of states are of both spins, and are converged to about 5%, except beside narrow peaks and in dips. Those at the Fermi level are averaged over about 0.1 eV, so beside a steep edge they take in its tail.", "The rest of the states lies in shells that aren't named, such as most elements' outer s, or in no orbital, as between the atoms. Most metals' empty p shells aren't projected on, so their neighbours' counts and shares take in part of that weight.", "The remaining notes are on the crystal's structure and ground state.", "r²SCAN+U+rVV10 can choose the wrong magnetic order, or give one to a crystal that really has none."], "caution": "The crystal's structure or ground state is in some doubt; see the notes after the results.", "values": {"filled_shells": {"Mo 4d": {"electrons_per_atom": 3.6, "centre_eV": -4.87, "lower_mark_eV": -8.0, "upper_mark_eV": -1.4}, "O 2p": {"electrons_per_atom": 4.8, "centre_eV": -4.62, "lower_mark_eV": -7.4, "upper_mark_eV": -3.1}, "F 2p": {"electrons_per_atom": 5.6, "centre_eV": -6.42, "lower_mark_eV": -7.8, "upper_mark_eV": -4.6}}, "states_at_the_fermi_level_per_eV_per_atom": 0.1, "mean_states_per_eV_per_atom_in_ranges_from_the_fermi_level": {"−1.5 to 0 eV": 0.11, "−0.3 to 0 eV": 0.1, "0 to 0.3 eV": 0.11, "0 to 1.5 eV": 0.15}, "shares_at_the_fermi_level_percent": {"Mo 4d": 51, "O 2p": 40, "F 2p": 4, "the rest": 4}, "states_at_the_fermi_level_per_eV_per_atom_of_its_element": {"Mo 4d": 0.21, "O 2p": 0.17, "F 2p": 0.008}}, "structure": {"cell": {"a": 3.274, "b": 3.778, "c": 8.376}, "sites": [["Mo", "2a", 0, 0, 0], ["O", "2d", 0.5, 0, 0.5], ["F", "4j", 0.5, 0, 0.1511]], "relaxed_in": "r²SCAN+U+rVV10 (U = 2.7 eV on Mo)", "starting_structure": "a calculated one from the Open Quantum Materials Database"}, "ground_state": {"method": "r²SCAN+U+rVV10", "program": "our DFT code", "energy_above_hull_meV_per_atom": 86, "magnetic_order": "antiferromagnetic", "kind_of_order_is_decided_in_this_method": false}, "notes_on_the_results": {"notes": ["Within 1.5 eV of the Fermi level the density of states, per eV and atom and averaged over about 0.1 eV, is highest (0.29) at +1.40 eV. Within 1.5 eV of the Fermi level it is lowest (0.10) at −0.35 eV.", "The remaining notes are on the crystal's structure and ground state.", "The crystal's relaxation began in space group C2/m with 8 atoms in the primitive cell, and ended within 0.03 Å of the higher symmetry of space group Immm.", "Another structure of this formula, one from our own calculations in space group Pbam, lies 7 meV per atom below the crystal.", "The magnetic order is undecided, since the states that were compared may fill their orbitals differently.", "The electrons with a U may settle in several states, and this is the lowest that a search found in this cell.", "A U works against bonds between atoms of Mo or W, and favours moments in their place. In this crystal, atoms of Mo or W have moments, and their polyhedra share edges or faces. Not all such neighbours really bond. But if these do, their moments, their couplings and the gap may be false, and a form with shorter bonds may be more stable. An oxide may also seem much more stable than it is: of 36 with such moments, the U lowered the energy above the hull in 28, and by over 100 meV per atom in 11.", "The crystal comes out as a metal with its U, which suits insulators: a U favours moments, and an order of charges or orbitals that would open a gap can be missed."]}, "run_times": {"this_property": ["Our DFT code, r²SCAN+U+rVV10 single point with density of states (16 atoms, 270 k-points, 1,496-point k-mesh for the density of states, spin-polarised): 85 s on 16 vCPUs (AMD EPYC)."]}}